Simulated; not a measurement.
{"formula": "Y8Sb3Te4S", "space_group": "R-3m", "property": "electric field gradients and quadrupole couplings", "method": {"name": "r²SCAN+rVV10", "program": "dft", "known_error": "In our tests on 74 crystals, 83 quadrupole couplings of various elements lay typically 10% from the measured ones, and within 25% four times in five, though small ones can be far off."}, "notes": ["The gradients are for atoms at rest. Vzz is the tensor's principal value of largest size. A coupling is the size of eQVzz/h, for the isotope's tabulated quadrupole moment Q (Stone, IAEA, INDC(NDS)-0833, 2021). A site's number counts its element's sites in the structure's order.", "Spin–orbit coupling is left out, which can move the gradients at and beside Sb and Te. In our tests it moved some heavy elements' by next to nothing, and Bi's in Bi₂Se₃ by over half."], "caution": "Some of these results are doubtful; see the notes after them.", "values": {"sites": {"Y1": {"Vzz_1e21_V_per_m2": 0.39, "asymmetry": 0.0}, "Y2": {"Vzz_1e21_V_per_m2": 2.97, "asymmetry": 0.08}, "Sb": {"Vzz_1e21_V_per_m2": -1.94, "asymmetry": 0.46, "Vzz_axis": "at 43° to its shortest bond (to Y)", "isotope": "121Sb", "quadrupole_coupling_size_MHz": 25.5, "highest_NQR_line_MHz": 7.36}, "Te1": {"Vzz_1e21_V_per_m2": -0.65, "asymmetry": 0.0}, "Te2": {"Vzz_1e21_V_per_m2": 4.24, "asymmetry": 0.65}, "S": {"Vzz_1e21_V_per_m2": 0.71, "asymmetry": 0.0, "isotope": "33S", "quadrupole_coupling_size_MHz": 1.19, "highest_NQR_line_MHz": 0.595}}}, "structure": {"cell": {"a": 8.574, "c": 21.308}, "sites": [["Y", "6c", 0, 0, 0.2461], ["Y", "18h", 0.1573, 0.8427, 0.5752], ["Sb", "9d", 0.5, 0, 0.5], ["Te", "3a", 0, 0, 0], ["Te", "9e", 0.5, 0, 0], ["S", "3b", 0, 0, 0.5]], "relaxed_in": "r²SCAN+rVV10", "starting_structure": "a calculated one from the Alexandria database"}, "ground_state": {"method": "r²SCAN+rVV10", "program": "dft", "energy_above_hull_meV_per_atom": 36, "magnetic_order": "none"}, "notes_on_the_results": {"notes": ["At Sb, a coarser mesh of k-points changes the gradient by 7%.", "By Löwdin's projections, Sb's p orbital along the axis of Vzz holds 1.33 electrons, and the two across it 1.33 each on average. These counts move charge from anions to cations, so they compare only between sites with like neighbours, and to about 0.03 electron. In our tests an imbalance of under 0.2 electron followed the gradient poorly.", "At Y1, Y2, Te1, Te2 and S, a coarser mesh of k-points may change the gradient by up to a quarter, or by 0.04 × 10²¹ V/m² where it is small."]}, "run_times": {"this_property": ["r²SCAN+rVV10 single point with electric field gradients, 2 runs (16 atoms): 14 s (6×6×6 k-mesh) and 30 s (432 k-points) on 16 vCPUs.", "r²SCAN+rVV10 single point (16 atoms, 8×8×8 k-mesh): 19 s on 16 vCPUs (AMD EPYC).", "Together these used 17 vCPU-minutes."]}}